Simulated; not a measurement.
{"formula": "Rb2AgMoBr6", "space_group": "R-3m", "property": "Bader charges", "method": {"name": "r²SCAN+U+rVV10 (U = 2.7 eV on Mo), with Bader's analysis of the density", "program": "our DFT code", "known_error": "In our tests on over 100 crystals, our DFT code's and VASP's mean charges of an element differed by 0.01 e in the median, and by about 0.3 e at most, in perchlorates, where our DFT code's match a calculation with all the electrons."}, "notes": ["A Bader charge is not an oxidation state: in a salt it's usually smaller, and in an alloy it also counts how the atoms share the space.", "Our own script averages the atoms' charges, and gives any maximum of the density on a bond between two like atoms of a non-metal or metalloid to those atoms.", "The remaining notes are on the crystal's structure and ground state.", "r²SCAN+U+rVV10 can choose the wrong magnetic order, or give one to a crystal that really has none."], "caution": "The crystal's structure or ground state is in some doubt; see the notes after the results.", "structure": {"cell": {"a": 7.522, "c": 38.529}, "sites": [["Rb", "6c", 0, 0, 0.1239], ["Rb", "6c", 0, 0, 0.2961], ["Ag", "6c", 0, 0, 0.4161], ["Mo", "3a", 0, 0, 0], ["Mo", "3b", 0, 0, 0.5], ["Br", "18h", 0.1625, 0.8375, 0.0397], ["Br", "18h", 0.168, 0.832, 0.4617]], "relaxed_in": "r²SCAN+U+rVV10 (U = 2.7 eV on Mo)", "starting_structure": "a calculated one from the Alexandria database"}, "values": {"mean_charges_e": {"Rb": 0.88, "Ag": 0.54, "Mo": 1.52, "Br": -0.64}, "mean_basin_volumes_Å3": {"Rb": 30.6, "Ag": 18.5, "Mo": 15.0, "Br": 36.6}}, "ground_state": {"method": "r²SCAN+U+rVV10", "program": "our DFT code", "energy_above_hull_meV_per_atom": 10, "magnetic_order": "antiferromagnetic"}, "notes_on_the_results": {"notes": ["The remaining notes are on the crystal's structure and ground state.", "The gap in r²SCAN+U+rVV10 may be too narrow, but a U on Mo or W can also open a gap in a crystal that is really a metal."]}, "run_times": {"this_property": ["Our DFT code, r²SCAN+U+rVV10 single point with Bader charges (40 atoms, 32 k-points, spin-polarised): 2.0 min on 16 vCPUs (Intel Xeon)."]}}